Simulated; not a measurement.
{"formula": "RhGeTe3", "space_group": "R-3", "property": "point defect", "of": {"defect": "Te vacancy"}, "method": {"name": "HSE06 supercell at one k-point, with the atoms held where r²SCAN+rVV10 left them after a search in PBEsol, and corrected for its size", "program": "VASP 6.6.1, with our DFT code for the band gap and the permittivities, and pydefect 0.10.1 for the correction", "known_error": "Seven anion vacancies' levels were 0.5 eV from measured ones on average."}, "notes": ["Charges from +2 to −2 were calculated, in a supercell of 50 atoms whose images lie 10.3 Å apart. There, at one mean-value k-point, away from Γ, VASP relaxed 13 defect structures with PBEsol, and then, with r²SCAN+rVV10, the best at each charge that the defect held. A relaxation stops, often at its first step in the second functional, once it is predicted to gain under 4 meV more in the first or 8 meV in the second, and that gain is counted. One that runs out of steps may have up to 50 meV left. The size correction (after Kumagai and Oba) uses a static permittivity of 12 to 21 by axis.", "The remaining notes are on the crystal's structure and ground state.", "With spin–orbit coupling a gap in r²SCAN+rVV10 is usually too narrow, so it needn't be nearer the real one than the gap without."], "caution": "The crystal's structure or ground state is in some doubt; see the notes after the results.", "structure": {"cell": {"a": 6.815, "c": 19.986}, "sites": [["Rh", "6c", 0, 0, 0.1652], ["Ge", "6c", 0, 0, 0.4403], ["Te", "18f", 0.0042, 0.3801, 0.4192]], "relaxed_in": "r²SCAN+rVV10", "starting_structure": "a calculated one from the Alexandria database"}, "values": {"host_band_gap_eV": 0.6, "stable_charges": [0], "transition_levels": []}, "ground_state": {"method": "r²SCAN+rVV10", "program": "our DFT code", "energy_above_hull_meV_per_atom": 26, "magnetic_order": "none"}, "notes_on_the_results": {"notes": ["VASP then ran HSE06 on three of the defect's structures and on the perfect cell, with the atoms held. Those are the states that were stable in r²SCAN or might become so, and the hybrid hasn't tested any other charge. The valence-band top is the perfect cell's highest level, moved by r²SCAN's step from its k-point to the true top, and the gap of 0.6 eV is HSE06's by our DFT code. These values leave out spin–orbit coupling, which narrows the ground state's gap by 0.20 eV.", "The defect is neutral at every Fermi level, with no level found in the gap. No positive state was found to be stable in the gap. No negative state was found to be stable in the gap (though the crossing (0/−1) lies only 0.05 eV inside the conduction band).", "Counting from the valence-band top, the study from r²SCAN+rVV10's energies, in the same gap, has (0/−1) at 0.55 eV.", "At a charge of 0, its nearest Ge (at first 2.61 Å away) moves about 0.45 Å inwards, and its 2 nearest Rh (at first 2.68 Å away) move about 0.1 Å outwards.", "The remaining notes are on the crystal's structure and ground state.", "In r²SCAN+rVV10, a gap as narrow as this crystal's is often half the real one, or less."]}, "run_times": {"this_property": ["Our DFT code, r²SCAN single point, 2 runs (10 atoms): 9 s (50 k-points) and 17 s (196 k-points) on 4 vCPUs (AMD EPYC).", "Our DFT code, r²SCAN single point with band energies (10 atoms, 98 k-points, bands at 91 k-points): 9 s on 16 vCPUs (AMD EPYC).", "Our DFT code, r²SCAN single point with band energies, 4 runs (10 atoms, 98 k-points): from 13 s (bands at 15 k-points) to 21 s (bands at 45 k-points) on 4 vCPUs (AMD EPYC), summing to 65 s.", "Our DFT code, HSE06 single point with band energies (10 atoms, 4×4×4 k-mesh, bands at 3 k-points): 2.5 min on 16 vCPUs (Intel Xeon).", "Our DFT code, HSE06 single point (10 atoms, 4×4×4 k-mesh): 84 s on 16 vCPUs (Intel Xeon).", "Our DFT code, r²SCAN single point with band energies (10 atoms, 81 k-points, bands at 4 k-points): 15 s on 4 vCPUs (Intel Xeon).", "Our DFT code, r²SCAN DFPT Γ-point phonons, permittivity and Born charges with their ground state (10 atoms, 196 k-points, further k-points of its own for the field's response): 5.4 min on 16 vCPUs (Intel Xeon).", "pydefect, finite-size charge corrections, 14 runs: 2 to 4 s each on 4 vCPUs, summing to 33 s.", "Its runs, timed or not, include those on the perfect crystal, and the semilocal search for the defect's structures."]}}